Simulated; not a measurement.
{"step": "CHOH* → CH* + OH*", "face": "hexagonal MoSi₂(10-11)", "about": "Part of a network of reactions for the thermal atomic layer deposition of MoSi2 on itself. The slab was cut from the crystal at rev-vdW-DF2's lattice (a = 4.612, c = 6.600 Å), and is 6.8 Å thick, with its lowest 45% of atoms held and Si outermost. In rev-vdW-DF2 it had the lowest surface energy, by only 0.7%, of 24 endings of 6 low-index faces that aren't polar, each in its smallest cell, at chemical potentials midway between those of the film's equilibria with its two neighbouring solids. In rev-vdW-DF2's tests of this slab with Cl, CO and an adatom, a finer k-mesh than the energies' moved an energy of adsorption by up to 0.02 eV (1.5%), a wider cell (where the site was the same) by 0.02 eV (1.3%), and more held layers by 0.03 eV (2.0%), where the percentages are of those energies' mean size. The solid MoSi2 of a cycle's reactions is the usual form, against which this one's static energy is +0.028 eV an atom in rev-vdW-DF2. The film is taken to be this form of the crystal, though it may grow in another, or be amorphous.", "method": "Plane-wave PAW DFT in our DFT code. rev-vdW-DF2 made the structures and vibrations, from starts that learned potentials proposed, and r²SCAN+rVV10, optB88-vdW and RPBE are single points on those structures. optB88-vdW is close kin to rev-vdW-DF2, so their agreement shows little, and RPBE has no dispersion, so it binds large fragments too weakly. A star marks what is adsorbed. Each fragment is alone in its cell on a clean face, where a film that grows is crowded and rough. Energies are electronic, with no zero-point energy unless they say so. The slab is Mo18Si42, with its lowest 27 atoms held, in a cell of 1.07 nm² by 22.5 Å, with a dipole correction. Its k-mesh is 2×2 shifted for structures and 3×3 for energies, which are extrapolated from a Gaussian smearing of 0.2 eV. Each energy had a search for lower electronic states. rev-vdW-DF2's also tested for a magnet, and the other methods have spin only where it found one. Wavenumbers are with the slab held still, so by the reduced mass the stretch of a bond to one of its atoms is too low, by up to about half where that atom is much the lighter. Reactants and products are each at their lowest found, and apart, from runs that aren't among those timed here. Atoms count as bonded within 1.22 times the sum of their covalent radii plus 0.1 Å, and hollows of different stacking aren't told apart.", "search": "The learned potential PET-MAD began 18 scans and 40 guesses with the bonds half made, and refined the lowest, which it also tried at 24 other places. Another learned potential climbed from 32 copies of the lowest tops. DFT tried 2 of the lowest paths, and a lower one may exist. Moves between sites and conformers are taken to be faster than the step. One calculator jumped between all these structures, which is the likely cause of any warning on its trajectory's energy.", "known_errors": ["Against 15 barriers of small molecules on Ru, Rh, Ir and NiAl, derived from measurements (three are those of functionals that match molecular beams, one of them RPBE), the mean absolute error was 0.41 eV (46% of the mean size) in rev-vdW-DF2, 0.50 (55%) in r²SCAN+rVV10, 0.35 (39%) in optB88-vdW and 0.16 (18%) in RPBE. On average rev-vdW-DF2 put the 7 from the gas 0.56 eV (77%) too low, the 5 splittings on the surface 0.29 eV (31%) too low and the 3 recombinations 0.28 eV (22%) too high. In rev-vdW-DF2, 29 differences between them of over 0.2 eV (0.87 on average) were 58% off, and 86% had the right sign. So rev-vdW-DF2 missed our pass mark (0.2 eV and 25%, with differences under 50% off and 85% right in sign). RPBE met it. Trends between faces are barely tested. No measured case had a halogen, a precursor or a large ligand, or was on Mo or a silicide.", "A random 162 steps were searched again on PET-MAD alone, about three times as hard and from another seed. In rev-vdW-DF2 its top was over 0.1 eV lower (about 14% of a typical barrier) in 24, and that much higher in 11. Only 10 of the lower ones were converged saddles that lead to the products, and those were at most 0.5 eV lower.", "As a test of the program alone, VASP made r²SCAN+rVV10 single points on the same structures for 1099 steps of smaller fragments without spin. Its barriers differed from our DFT code's by a mean 0.004 eV (0.6% of their mean size), and by at most 0.03."], "outcome": "The top is a saddle that was converged on DFT's forces, with a negative curvature along its mode. DFT relaxations from its two sides gave the structures before and after it. Those could stop at 0.05 eV/Å, so either may be a shelf and no true minimum.", "top_above_the_reactants_eV": {"rev-vdW-DF2": 0.36, "r²SCAN+rVV10": 0.38, "optB88-vdW": 0.31, "RPBE": 0.59, "range": "0.28 eV, 68% of their mean size (0.07 eV without RPBE)"}, "reaction_energy_eV": {"rev-vdW-DF2": -1.5, "r²SCAN+rVV10": -1.74, "optB88-vdW": -1.54, "RPBE": -1.18, "range": "0.56 eV, 38% of their mean size (0.24 eV without RPBE)", "signs": "agree"}, "rates": {"about": "By transition-state theory, at kT/h over the highest in free energy of the top and the two sides, with no tunnelling, diffusion or count of equivalent paths. Where two fragments meet, a constant is per site, and is to be multiplied by both coverages. The adsorbate's atoms vibrate harmonically on a rigid slab, with imaginary modes and those under 50 cm⁻¹ raised to that, which understates the entropy of what is loosely bound.", "°C": [200, 300, 400], "forward": {"rev-vdW-DF2_zero_point_change_to_the_top_eV": -0.06, "rev-vdW-DF2_prefactor_over_the_top_at_300_°C_per_s": "3.7e+12", "log10_rate_constant_per_s": {"rev-vdW-DF2": [9.4, 10.0, 10.4], "r²SCAN+rVV10": [9.1, 9.7, 10.2], "optB88-vdW": [9.9, 10.4, 10.8], "RPBE": [6.9, 7.9, 8.6], "range": [3.0, 2.5, 2.2], "range_without_RPBE": [0.8, 0.7, 0.6]}}, "backward": {"rev-vdW-DF2_zero_point_change_to_the_top_eV": -0.01, "rev-vdW-DF2_prefactor_over_the_top_at_300_°C_per_s": "8.4e+12", "log10_rate_constant_per_s": {"rev-vdW-DF2": [-6.8, -3.3, -0.9], "r²SCAN+rVV10": [-9.6, -5.7, -2.9], "optB88-vdW": [-6.7, -3.2, -0.8], "RPBE": [-5.9, -2.6, -0.2], "range": [3.7, 3.1, 2.7], "range_without_RPBE": [2.9, 2.5, 2.1]}}}, "in_rev-vdW-DF2": {"apart": {"CHOH*": "C to 2 Si", "CH*": "C to 1 Mo and 3 Si", "OH*": "O to 1 Mo and 1 Si"}, "along_the_path": {"before": {"eV_against_the_top_on_the_structures_mesh": -0.07, "parting_C1–O3_Å": 1.57, "bonded": "C to 1 Mo and 1 Si; O to 1 Si"}, "top": {"eV_against_the_top_on_the_structures_mesh": 0.0, "parting_C1–O3_Å": 1.84, "bonded": "C to 1 Mo and 1 Si; O to 1 Si"}, "after": {"eV_against_the_top_on_the_structures_mesh": -0.52, "parting_C1–O3_Å": 2.82, "bonded": "C to 1 Mo and 1 Si; O to 1 Si"}}, "at_the_top": {"bonds_to_the_slab_Å": {"C1–Si(s)": [1.89], "C1–Mo(s)": [2.14], "O3–Si(s)": [1.8]}, "own_bonds_Å": {"C1–H2": 1.09, "O3–H4": 0.98}, "bader_charge_e": -1.38, "bader_charges_e": {"C1": -0.83, "H2": 0.07, "O3": -1.19, "H4": 0.57}, "work_function_eV": {"clean": 5.07, "with_it": 4.54}, "d_band_centre_of_the_bonded_atoms_when_clean_eV": -0.1, "largest_move_of_a_slab_atom_Å": 0.37, "wavenumbers_cm-1": "324i 153 241 454 474 528 655 775 840 1043 3053 3578", "structure_Å": "C1 0.00 0.00 0.68; H2 -0.46 -0.18 1.65; O3 1.63 -0.75 1.10; H4 1.43 -1.45 1.76; Mo(s) -0.74 -0.73 -1.20; Si(s) 0.45 1.76 0.14; Si(s) 1.70 -1.40 -0.58"}}, "run_times": ["a search for a fragment's poses with the learned potential PET-MAD (64 atoms): 220 s on 16 vCPUs (Intel Xeon).", "a search for a step's saddles with the learned potential PET-MAD (64 atoms): 616 s on 16 vCPUs (AMD EPYC).", "rev-vdW-DF2 search for a saddle and its ends in our DFT code, with the learned potential PET-MAD choosing the steps (64 atoms): 324 s on 16 vCPUs (AMD EPYC).", "rev-vdW-DF2 relaxation of a slab in our DFT code (60 atoms): 35 s on 16 vCPUs (Intel Xeon).", "rev-vdW-DF2 single point on a slab in our DFT code, with a search for lower electronic states, 3 runs (60 to 64 atoms): 17 to 202 s each on 16 vCPUs (AMD EPYC).", "r²SCAN+rVV10 single point on a slab in our DFT code, with a search for lower electronic states, 2 runs (60 to 64 atoms): 61 to 155 s each on 16 vCPUs (AMD EPYC, Intel Xeon).", "optB88-vdW single point on a slab in our DFT code, with a search for lower electronic states, 2 runs (60 to 64 atoms): 101 to 107 s each on 16 vCPUs (Intel Xeon).", "RPBE single point on a slab in our DFT code, with a search for lower electronic states, 2 runs (60 to 64 atoms): 25 to 34 s each on 16 vCPUs (AMD EPYC, Intel Xeon).", "searches for saddles and their ends with a learned potential, and not DFT (64 atoms): 20 s on one shared H100.", "rev-vdW-DF2 force constants of an adsorbate by finite differences in our DFT code (64 atoms): 246 s on 16 vCPUs (Intel Xeon)."]}